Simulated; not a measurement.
{"formula": "KYMgCl6", "space_group": "P-31c", "property": "effective masses", "method": {"name": "r²SCAN+rVV10 without spin–orbit coupling or phonons, as the bare bands' conductivity masses, averaged over each edge's carriers at 300 K", "program": "The DFT code and BoltzTraP2 26.3.1"}, "notes": ["A carrier's mass is the harmonic mean over directions.", "The distance to the next band is the least at one k-point, among the states within 0.1 eV of the edge.", "Coordinates of k are in the reciprocal axes of the conventional cell.", "The remaining notes are on the crystal's structure and ground state.", "The gap of a halide in r²SCAN+rVV10 is typically 25 to 35% too narrow, by our tests."], "caution": "Some of these results are doubtful; see the notes after them.", "values": {"electron_mass_mₑ": 3.4, "electron_masses_by_direction_mₑ": {"in the ab plane": 2.4, "along c": 20}, "electron_density_of_states_mass_mₑ": 7.1, "effective_density_of_conduction_states_at_300_K_per_cm3": 4.8e+20, "conduction_bottom_at": "Γ", "distance_to_the_next_conduction_band_eV": 0.0, "hole_mass_mₑ": 7.4, "hole_masses_by_direction_mₑ": {"in the ab plane": 14, "along c": 3.8}, "hole_density_of_states_mass_mₑ": 13, "effective_density_of_valence_states_at_300_K_per_cm3": 1.2e+21, "valence_top_at": "near k = (0.39, 0, 0)", "distance_to_the_next_valence_band_eV": 0.0}, "structure": {"cell": {"a": 6.694, "c": 13.178}, "sites": [["K", "2b", 0, 0, 0], ["Y", "2c", "1/3", "2/3", 0.25], ["Mg", "2d", "2/3", "1/3", 0.25], ["Cl", "12i", 0.0147, 0.3776, 0.6392]], "relaxed_in": "r²SCAN+rVV10", "starting_structure": "a calculated one from the Alexandria database"}, "ground_state": {"method": "r²SCAN+rVV10", "program": "dft", "energy_above_hull_meV_per_atom": 19, "magnetic_order": "none"}, "notes_on_the_results": {"on_the_method": {"known_error": "We have no test on bands as narrow as its electrons' and holes', whose masses depend strongly on the functional, and whose real carriers often hop as small polarons."}}, "run_times": {"this_property": ["r²SCAN+rVV10 single point with band energies, 5 runs (18 atoms, 32 k-points): from 7 s (bands at 24 k-points) to 31 s (bands at 320 k-points) on 16 vCPUs (Intel Xeon), summing to 89 s.", "r²SCAN+rVV10 single point with band energies (18 atoms, 32 k-points, bands at 1 k-point): 12 s on 4 vCPUs (Intel Xeon).", "BoltzTraP2, band interpolation and Boltzmann transport (18 atoms, 19 bands, 129 irreducible k-points): 7 s on 4 vCPUs (Intel Xeon).", "Together these used 25 vCPU-minutes."]}}